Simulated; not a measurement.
{"formula": "ScHfNiPt", "space_group": "F-43m", "property": "plasma frequency and Fermi velocity", "method": {"name": "r²SCAN", "program": "The DFT code and BoltzTraP2 26.3.1", "known_error": "In our tests on 28 metals, its plasma frequencies missed the measured ones by 13% in the median and were mostly too high, most of all in the magnets Fe and FeSn, at 1.7 and 2.6 times the measured."}, "notes": ["BoltzTraP2 interpolated the bands from 104 irreducible k-points. The sums over the Fermi surface are at 300 K, without spin–orbit coupling. The plasma frequency is Drude's, unscreened. All electrons are taken to have one mean free path λ, which isn't calculated. Correlations that make electrons heavier are left out."], "structure": {"cell": {"a": 6.472}, "sites": [["Sc", "4a", 0, 0, 0], ["Hf", "4b", 0.5, 0.5, 0.5], ["Ni", "4c", 0.25, 0.25, 0.25], ["Pt", "4d", 0.75, 0.75, 0.75]], "relaxed_in": "r²SCAN", "starting_structure": "a calculated one from the Alexandria database"}, "values": {"plasma_frequency_eV": 5.47, "rms_fermi_velocity_1e5_m_per_s": 5.06, "resistivity_times_mean_free_path_1e-16_ohm_m2": 8.63}, "ground_state": {"method": "r²SCAN", "program": "dft", "energy_above_hull_meV_per_atom": 108, "magnetic_order": "none"}, "notes_on_the_results": {"notes": ["On their own k-mesh, these sums have 0.76 states per eV and atom at the Fermi level."]}, "run_times": {"this_property": ["r²SCAN single point with band energies, 3 runs (4 atoms, 9×9×9 k-mesh): from 6 s (bands at 47 k-points) to 18 s (bands at 320 k-points) on 4 vCPUs, summing to 35 s.", "BoltzTraP2, band interpolation and Boltzmann transport, 2 runs (4 atoms, 4 bands): 7 s (104 irreducible k-points) and 8 s (47 irreducible k-points) on 4 vCPUs (AMD EPYC).", "Together these used 3.3 vCPU-minutes."]}}